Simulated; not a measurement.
{"formula": "CsErZnTe3", "space_group": "Cmcm", "property": "relaxed structure and ground state", "method": {"name": "vdW-DF2", "program": "VASP 6.6.1", "in_general": "The crystal is relaxed with density functional theory in VASP, a plane-wave PAW code, using vdW-DF2, a nonlocal van der Waals functional, with spin. DFT starts from a learned potential's guess (PET-MAD or PET-OMat) where that lies near the starting structure, and from the starting structure too where the guess goes far. A few collinear magnetic orders are tried wherever a moment survives, and the relaxation keeps the starting symmetry unless such an order lowers it. All this is at 0 K, for perfectly ordered crystals, without zero-point energy, spin–orbit coupling or a Hubbard U. VASP gives the energies, forces and stresses, and our own optimiser moves the atoms and the cell, with the stress corrected for the finite cutoff.", "caveats": ["Holding 4f in the core can leave false steps in formation energy against La and Lu, which keep it in the valence. We haven't measured them in vdW-DF2. A frozen 4f shell overstates the lanthanides' contraction. In our r²SCAN tests against measured cells, insulators' volumes were typically 2% too large with Pr or Nd and 1 to 2% too small with Dy to Tm, against 0.5% too large with Y, La or Lu.", "Spin–orbit coupling, which is left out, may narrow this gap. In our tests on 257 tellurides, pooled over methods from PBE and r²SCAN to hybrids and G₀W₀, it took 0.2 eV off the gap in the median, and up to 0.6.", "Our PAW files hold the 4f electrons of Er in the core, as those of a trivalent ion, so its 4f moments and levels are left out unless a method treats that shell by name."]}, "notes": ["Er is calculated as trivalent, with its 4f electrons held in the core, so their moment and levels are left out.", "Holding 4f in the core can leave false steps in formation energy against La and Lu, which keep it in the valence. We haven't measured them in vdW-DF2. A frozen 4f shell overstates the lanthanides' contraction. In our r²SCAN tests against measured cells, insulators' volumes were typically 2% too large with Pr or Nd and 1 to 2% too small with Dy to Tm, against 0.5% too large with Y, La or Lu."], "structure": {"cell": {"a": 4.555, "b": 17.236, "c": 11.998}, "sites": [["Cs", "4c", 0, 0.2553, 0.25], ["Er", "4a", 0, 0, 0], ["Zn", "4c", 0, 0.5427, 0.25], ["Te", "4c", 0, 0.9422, 0.25], ["Te", "8f", 0, 0.3786, 0.554]], "relaxed_in": "vdW-DF2", "starting_structure": "a measured one from the Crystallography Open Database", "before_relaxation": {"space_group": "Cmcm", "cell": {"a": 4.36, "b": 16.706, "c": 11.534}, "sites": [["Cs", "4c", 0, 0.2552, 0.25], ["Er", "4a", 0, 0, 0], ["Zn", "4c", 0, 0.5398, 0.25], ["Te", "4c", 0, 0.9412, 0.25], ["Te", "8f", 0, 0.3779, 0.5552]]}}, "values": {"volume_Å3_per_atom": 39.25, "density_g_per_cm3": 5.28, "formation_energy_eV_per_atom": -1.139, "band_gap_eV": 1.28, "least_direct_gap_eV": 1.28, "magnetic_order_without_4f_moments": "none"}, "measured": ["Measured at 153 K: a = 4.360 Å, b = 16.706 Å and c = 11.534 Å (Yao et al., Inorganic Chemistry, 2004; COD 4312036). The relaxed volume is 12.1% larger. In the measured cell, the relaxed fractional coordinates put every atom within 0.05 Å of its measured place."], "notes_on_the_results": {"notes": ["Relaxed CsErZnTe₃: space group Cmcm, 12 atoms in the primitive cell, 39.25 Å³ per atom, 5.28 g/cm³", "Neighbours: Cs has 8 Te (2 at 3.95, 4 at 4.01 and 2 at 4.22 Å). Er has 6 Te at 3.16 Å [ErTe₆ octahedron]. Zn has 4 Te (2 at 2.72 and 2 at 2.86 Å) [ZnTe₄ tetrahedron, angles 106 to 120°]. Te1 has 2 Zn at 2.86 Å (106° apart), 2 Er at 3.16 Å and 2 Cs at 3.95 Å. Te2 has 1 Zn at 2.72 Å, 2 Er at 3.16 Å and 3 Cs (2 at 4.01 and 1 at 4.22 Å). The shortest Er–Zn distance is 3.84 Å.", "Formation energy: −1.139 eV per atom, from bcc Cs (space group Im-3m), hcp Er (space group P6_3/mmc), hcp Zn (space group P6_3/mmc) and trigonal Te (space group P3_121).", "Magnetism: no moments survive from a start with parallel spins. Er's 4f moment is left out, since its 4f electrons are held in the core.", "Band gap (vdW-DF2): 1.28 eV, direct, at Γ. Spin–orbit coupling, which is left out, may narrow this gap. In our tests on 257 tellurides, pooled over methods from PBE and r²SCAN to hybrids and G₀W₀, it took 0.2 eV off the gap in the median, and up to 0.6."]}, "run_times": {"this_calculation": ["VASP, vdW-DF2 single point (12 atoms, 10 k-points, spin-polarised, light settings): 56 s on 16 vCPUs (AMD EPYC).", "The learned potential PET-OMat, finite-difference Hessian to precondition DFT's relaxation, 2 runs (12 atoms): 9 to 13 s each on 4 vCPUs (Intel Xeon).", "VASP, vdW-DF2 relaxation, 2 runs (12 atoms): 4.5 min (81 k-points, 3 steps) and 4.9 min (10 k-points, 5 steps) on 16 vCPUs.", "VASP, vdW-DF2 single point with band energies (12 atoms, 24 k-points, bands at 52 k-points): 2.8 min on 16 vCPUs (Intel Xeon).", "Together these used 3.5 vCPU-hours."]}}